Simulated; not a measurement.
{"formula": "ZnSiO3", "space_group": "Pbca", "property": "phonon spectrum", "method": {"name": "harmonic phonons by finite displacements in r²SCAN", "program": "The DFT code for the forces and phonopy 4.13 for the interpolation, with our own scripts for the force constants and sums", "known_error": "In our tests of r²SCAN on insulators without moments, the highest optical frequency at Γ, without any longitudinal shift, was typically 1.3% from the measured one (91 crystals) and the entropy at 298 K 1.2% (62), with nine in ten within about 6 and 4%, but one soft polar mode was 30% too low."}, "notes": ["The force constants are from frozen waves at 8 distinct wavevectors, on a superlattice that is at least 10 Å across.", "The LO–TO splitting is from Born charges and ε∞ found by perturbation theory with r²SCAN.", "The optical frequencies at Γ are without the shift of the longitudinal modes.", "The sums over the modes are given whether or not the crystal survives to each temperature, and leave out anharmonicity and thermal expansion.", "An instability between the calculated wavevectors could be missed, as could a weak one to a uniform strain.", "The Debye temperature is that of a Debye spectrum with the same mean frequency, and can lie far from the usual one, which rests on the sound waves.", "The dispersion's lines are in the reciprocal axes of the conventional cell, and run from Γ up to the wave that doubles the primitive cell. A point with * is interpolated, which is least sure for the lowest branches, and can make a real mode imaginary. At ζ = 0 the longitudinal modes have their shift for that direction. Only the lowest and the highest modes are listed, and … stands for the rest.", "Wavevectors q are in the reciprocal axes of the conventional cell.", "The remaining notes are on the crystal's structure and ground state.", "The measured crystal that matches it was made under high pressure, and may be only metastable at normal pressure.", "The gap in r²SCAN is typically 20 to 30% too narrow, by our tests."], "values": {"has_imaginary_modes": false, "highest_frequency_cm-1": 1137, "optical_frequencies_at_gamma_cm-1": [46, 47, 60, 60, 63, 68, 71, 74, 84, 84, 91, 93, 94, 96, 97, 98, 102, 102, 104, 105, 106, 110, 111, 113, 119, 120, 120, 124, 125, 130, 130, 135, 135, 135, 137, 137, 140, 140, 142, 142, 143, 145, 146, 147, 150, 152, 154, 154, 155, 159, 159, 162, 163, 167, 191, 196, 202, 206, 207, 209, 218, 222, 225, 227, 230, 232, 232, 235, 241, 243, 243, 244, 246, 249, 251, 254, 257, 258, 262, 262, 265, 266, 269, 274, 281, 283, 287, 287, 289, 296, 300, 302, 302, 302, 305, 310, 310, 313, 322, 322, 322, 323, 337, 338, 340, 340, 343, 351, 352, 354, 355, 358, 360, 363, 364, 366, 373, 398, 407, 407, 413, 416, 417, 420, 423, 424, 424, 429, 431, 431, 436, 450, 451, 451, 453, 454, 457, 457, 461, 474, 475, 477, 479, 482, 483, 484, 486, 493, 496, 496, 502, 512, 514, 516, 517, 523, 523, 525, 527, 533, 535, 535, 540, 542, 549, 549, 550, 553, 556, 557, 559, 561, 561, 625, 635, 638, 641, 661, 662, 662, 663, 769, 769, 774, 775, 779, 781, 783, 783, 839, 851, 853, 854, 866, 870, 877, 882, 896, 899, 918, 919, 935, 938, 950, 952, 953, 959, 964, 965, 966, 969, 970, 972, 974, 978, 983, 983, 990, 991, 991, 992, 999, 1030, 1031, 1037, 1038, 1038, 1038, 1047, 1051, 1074, 1077, 1085, 1094, 1094, 1113, 1114], "highest_longitudinal_frequency_at_gamma_cm-1": 1137, "frequencies_at_zone_boundary_cm-1": {"q = (0, 1/2, 0)": [29, 29, 33, 33, 47, 47, 58, 58, 73, 73, 81, 81, 84, 84, 90, 90, 97, 97, 100, 100, 106, 106, 108, 108, 114, 114, 114, 114, 117, 117, 125, 125, 128, 128, 131, 131, 137, 137, 137, 137, 140, 140, 142, 142, 144, 144, 151, 151, 154, 154, 155, 155, 161, 161, 166, 166, 177, 177, 201, 201, 207, 207, 220, 220, 223, 223, 226, 226, 236, 236, 238, 238, 244, 244, 247, 247, 253, 253, 255, 255, 255, 255, 266, 266, 273, 273, 278, 278, 288, 288, 289, 289, 295, 295, 305, 305, 308, 308, 313, 313, 319, 319, 324, 324, 336, 336, 339, 339, 340, 340, 348, 348, 355, 355, 359, 359, 366, 366, 370, 370, 400, 400, 416, 416, 417, 417, 418, 418, 427, 427, 428, 428, 435, 435, 451, 451, 452, 452, 455, 455, 460, 460, 474, 474, 477, 477, 484, 484, 490, 490, 492, 492, 495, 495, 515, 515, 519, 519, 521, 521, 525, 525, 534, 534, 538, 538, 545, 545, 549, 549, 555, 555, 559, 559, 560, 560, 636, 636, 642, 642, 662, 662, 663, 663, 769, 769, 774, 774, 780, 780, 783, 783, 843, 843, 858, 858, 867, 867, 879, 879, 906, 906, 930, 930, 940, 940, 958, 958, 962, 962, 963, 963, 965, 965, 968, 968, 978, 978, 990, 990, 991, 991, 994, 994, 1031, 1031, 1037, 1037, 1038, 1038, 1049, 1049, 1066, 1066, 1082, 1082, 1094, 1094, 1113, 1113], "q = (0, 0, 1/2)": [52, 52, 58, 58, 63, 63, 67, 67, 72, 72, 72, 72, 86, 86, 87, 87, 95, 95, 103, 103, 108, 108, 113, 113, 116, 116, 117, 117, 119, 119, 121, 121, 123, 123, 129, 129, 129, 129, 133, 133, 142, 142, 145, 145, 147, 147, 149, 149, 157, 157, 162, 162, 164, 164, 167, 167, 184, 184, 190, 190, 209, 209, 217, 217, 221, 221, 227, 227, 229, 229, 237, 237, 251, 251, 251, 251, 252, 252, 257, 257, 260, 260, 262, 262, 267, 267, 278, 278, 287, 287, 288, 288, 294, 294, 299, 299, 304, 304, 312, 312, 312, 312, 318, 318, 328, 328, 335, 335, 347, 347, 352, 352, 360, 360, 364, 364, 364, 364, 369, 369, 399, 399, 405, 405, 417, 417, 418, 418, 427, 427, 429, 429, 437, 437, 439, 439, 460, 460, 464, 464, 474, 474, 478, 478, 480, 480, 487, 487, 488, 488, 492, 492, 512, 512, 512, 512, 515, 515, 523, 523, 531, 531, 533, 533, 538, 538, 541, 541, 551, 551, 557, 557, 560, 560, 560, 560, 629, 629, 634, 634, 662, 662, 662, 662, 775, 775, 775, 775, 780, 780, 781, 781, 856, 856, 865, 865, 866, 866, 874, 874, 897, 897, 921, 921, 940, 940, 944, 944, 954, 954, 959, 959, 968, 968, 971, 971, 976, 976, 987, 987, 991, 991, 994, 994, 1022, 1022, 1030, 1030, 1038, 1038, 1038, 1038, 1067, 1067, 1067, 1067, 1123, 1123, 1130, 1130], "q = (0, 1/2, 1/2)": [56, 56, 56, 56, 61, 61, 61, 61, 71, 71, 71, 71, 91, 91, 91, 91, 99, 99, 99, 99, 108, 108, 108, 108, 117, 117, 117, 117, 121, 121, 121, 121, 124, 124, 124, 124, 131, 131, 131, 131, 144, 144, 144, 144, 149, 149, 149, 149, 158, 158, 158, 158, 167, 167, 167, 167, 186, 186, 186, 186, 217, 217, 217, 217, 223, 223, 223, 223, 231, 231, 231, 231, 248, 248, 248, 248, 252, 252, 252, 252, 263, 263, 263, 263, 274, 274, 274, 274, 286, 286, 286, 286, 300, 300, 300, 300, 306, 306, 306, 306, 316, 316, 316, 316, 332, 332, 332, 332, 350, 350, 350, 350, 359, 359, 359, 359, 368, 368, 368, 368, 402, 402, 402, 402, 418, 418, 418, 418, 427, 427, 427, 427, 438, 438, 438, 438, 461, 461, 461, 461, 476, 476, 476, 476, 486, 486, 486, 486, 489, 489, 489, 489, 509, 509, 509, 509, 520, 520, 520, 520, 533, 533, 533, 533, 539, 539, 539, 539, 555, 555, 555, 555, 560, 560, 560, 560, 632, 632, 632, 632, 662, 662, 662, 662, 775, 775, 775, 775, 780, 780, 780, 780, 859, 859, 859, 859, 869, 869, 869, 869, 912, 912, 912, 912, 948, 948, 948, 948, 951, 951, 951, 951, 970, 970, 970, 970, 981, 981, 981, 981, 992, 992, 992, 992, 1027, 1027, 1027, 1027, 1038, 1038, 1038, 1038, 1067, 1067, 1067, 1067, 1126, 1126, 1126, 1126], "q = (1/2, 0, 1/2)": [73, 73, 73, 73, 75, 75, 75, 75, 93, 93, 93, 93, 98, 98, 98, 98, 105, 105, 105, 105, 116, 116, 116, 116, 129, 129, 129, 129, 135, 135, 135, 135, 150, 150, 150, 150, 158, 158, 158, 158, 162, 162, 162, 162, 174, 174, 174, 174, 180, 180, 180, 180, 191, 191, 191, 191, 200, 200, 200, 200, 211, 211, 211, 211, 218, 218, 218, 218, 232, 232, 232, 232, 254, 254, 254, 254, 268, 268, 268, 268, 271, 271, 271, 271, 274, 274, 274, 274, 290, 290, 290, 290, 298, 298, 298, 298, 307, 307, 307, 307, 310, 310, 310, 310, 320, 320, 320, 320, 329, 329, 329, 329, 372, 372, 372, 372, 384, 384, 384, 384, 388, 388, 388, 388, 394, 394, 394, 394, 428, 428, 428, 428, 437, 437, 437, 437, 448, 448, 448, 448, 450, 450, 450, 450, 486, 486, 486, 486, 498, 498, 498, 498, 513, 513, 513, 513, 524, 524, 524, 524, 542, 542, 542, 542, 551, 551, 551, 551, 562, 562, 562, 562, 569, 569, 569, 569, 680, 680, 680, 680, 681, 681, 681, 681, 701, 701, 701, 701, 705, 705, 705, 705, 872, 872, 872, 872, 886, 886, 886, 886, 897, 897, 897, 897, 913, 913, 913, 913, 952, 952, 952, 952, 966, 966, 966, 966, 987, 987, 987, 987, 998, 998, 998, 998, 1050, 1050, 1050, 1050, 1053, 1053, 1053, 1053, 1105, 1105, 1105, 1105, 1107, 1107, 1107, 1107], "q = (1/2, 1/2, 1/2)": [74, 74, 74, 74, 75, 75, 75, 75, 94, 94, 94, 94, 95, 95, 95, 95, 109, 109, 109, 109, 113, 113, 113, 113, 130, 130, 130, 130, 134, 134, 134, 134, 151, 151, 151, 151, 155, 155, 155, 155, 163, 163, 163, 163, 172, 172, 172, 172, 183, 183, 183, 183, 192, 192, 192, 192, 201, 201, 201, 201, 205, 205, 205, 205, 225, 225, 225, 225, 228, 228, 228, 228, 255, 255, 255, 255, 264, 264, 264, 264, 273, 273, 273, 273, 275, 275, 275, 275, 293, 293, 293, 293, 296, 296, 296, 296, 309, 309, 309, 309, 309, 309, 309, 309, 321, 321, 321, 321, 328, 328, 328, 328, 373, 373, 373, 373, 383, 383, 383, 383, 389, 389, 389, 389, 394, 394, 394, 394, 429, 429, 429, 429, 436, 436, 436, 436, 449, 449, 449, 449, 450, 450, 450, 450, 487, 487, 487, 487, 497, 497, 497, 497, 513, 513, 513, 513, 524, 524, 524, 524, 544, 544, 544, 544, 548, 548, 548, 548, 565, 565, 565, 565, 568, 568, 568, 568, 680, 680, 680, 680, 681, 681, 681, 681, 702, 702, 702, 702, 705, 705, 705, 705, 876, 876, 876, 876, 879, 879, 879, 879, 904, 904, 904, 904, 909, 909, 909, 909, 958, 958, 958, 958, 959, 959, 959, 959, 991, 991, 991, 991, 996, 996, 996, 996, 1051, 1051, 1051, 1051, 1052, 1052, 1052, 1052, 1106, 1106, 1106, 1106, 1106, 1106, 1106, 1106], "q = (1/2, 0, 0)": [76, 76, 82, 82, 83, 83, 87, 87, 94, 94, 95, 95, 98, 98, 100, 100, 101, 101, 106, 106, 108, 108, 115, 115, 120, 120, 121, 121, 125, 125, 130, 130, 142, 142, 160, 160, 163, 163, 167, 167, 168, 168, 169, 169, 173, 173, 174, 174, 179, 179, 182, 182, 191, 191, 191, 191, 200, 200, 202, 202, 209, 209, 212, 212, 216, 216, 220, 220, 227, 227, 241, 241, 250, 250, 255, 255, 259, 259, 267, 267, 268, 268, 270, 270, 272, 272, 276, 276, 290, 290, 294, 294, 295, 295, 296, 296, 306, 306, 307, 307, 311, 311, 314, 314, 321, 321, 324, 324, 327, 327, 327, 327, 373, 373, 374, 374, 378, 378, 380, 380, 388, 388, 390, 390, 393, 393, 395, 395, 430, 430, 433, 433, 433, 433, 440, 440, 441, 441, 450, 450, 452, 452, 461, 461, 471, 471, 490, 490, 492, 492, 504, 504, 508, 508, 515, 515, 523, 523, 527, 527, 541, 541, 542, 542, 549, 549, 550, 550, 558, 558, 568, 568, 571, 571, 585, 585, 668, 668, 677, 677, 678, 678, 690, 690, 702, 702, 704, 704, 706, 706, 708, 708, 867, 867, 879, 879, 884, 884, 886, 886, 896, 896, 899, 899, 907, 907, 924, 924, 944, 944, 961, 961, 961, 961, 968, 968, 978, 978, 989, 989, 990, 990, 1010, 1010, 1043, 1043, 1043, 1043, 1057, 1057, 1062, 1062, 1097, 1097, 1097, 1097, 1114, 1114, 1118, 1118], "q = (1/2, 1/2, 0)": [78, 78, 78, 78, 86, 86, 86, 86, 95, 95, 95, 95, 98, 98, 98, 98, 105, 105, 105, 105, 115, 115, 115, 115, 118, 118, 118, 118, 126, 126, 126, 126, 150, 150, 150, 150, 166, 166, 166, 166, 169, 169, 169, 169, 175, 175, 175, 175, 182, 182, 182, 182, 191, 191, 191, 191, 199, 199, 199, 199, 211, 211, 211, 211, 219, 219, 219, 219, 234, 234, 234, 234, 254, 254, 254, 254, 260, 260, 260, 260, 267, 267, 267, 267, 278, 278, 278, 278, 290, 290, 290, 290, 299, 299, 299, 299, 304, 304, 304, 304, 313, 313, 313, 313, 323, 323, 323, 323, 326, 326, 326, 326, 374, 374, 374, 374, 379, 379, 379, 379, 389, 389, 389, 389, 394, 394, 394, 394, 431, 431, 431, 431, 438, 438, 438, 438, 443, 443, 443, 443, 459, 459, 459, 459, 478, 478, 478, 478, 501, 501, 501, 501, 511, 511, 511, 511, 526, 526, 526, 526, 543, 543, 543, 543, 546, 546, 546, 546, 562, 562, 562, 562, 580, 580, 580, 580, 671, 671, 671, 671, 686, 686, 686, 686, 703, 703, 703, 703, 707, 707, 707, 707, 872, 872, 872, 872, 884, 884, 884, 884, 900, 900, 900, 900, 914, 914, 914, 914, 950, 950, 950, 950, 971, 971, 971, 971, 976, 976, 976, 976, 1004, 1004, 1004, 1004, 1043, 1043, 1043, 1043, 1059, 1059, 1059, 1059, 1097, 1097, 1097, 1097, 1116, 1116, 1116, 1116]}, "dispersion_cm-1": {"(ζ, 0, 0)": {"ζ = 0": [0, 0, 0, 46, 47, 60, 60, 63, 68, 71, 75, 84, 84, 91, 93, 94, 96, 97, "…", 1094, 1094, 1113, 1114, 1124], "ζ = 1/4*": [43, 47, 68, 71, 73, 75, 76, 83, 87, 91, 92, 94, 95, 96, 100, "…", 1105, 1105, 1107, 1107, 1122], "ζ = 1/2": [76, 76, 82, 82, 83, 83, 87, 87, 94, 94, 95, 95, 98, 98, 100, 100, 101, 101, 107, 107, 108, 108, 115, 115, 120, 120, 121, 121, 125, 125, "…", 1062, 1062, 1097, 1097, 1097, 1097, 1114, 1114, 1118, 1118]}, "(0, ζ, 0)": {"ζ = 0": [0, 0, 0, 46, 47, 60, 60, 63, 69, 71, 74, 84, 84, 91, 93, 94, 96, 97, "…", 1085, 1094, 1094, 1113, 1114], "ζ = 1/4*": [15, 17, 26, 42, 47, 48, 56, 71, 72, 74, 74, 76, 85, 88, 91, "…", 1084, 1094, 1094, 1113, 1114], "ζ = 1/2": [29, 29, 33, 33, 47, 47, 58, 58, 73, 73, 81, 81, 84, 84, 90, 90, 97, 97, 99, 99, 106, 106, 108, 108, 114, 114, 114, 114, 117, 117, "…", 1049, 1049, 1066, 1066, 1082, 1082, 1094, 1094, 1113, 1113]}, "(0, 0, ζ)": {"ζ = 0": [0, 0, 0, 46, 47, 60, 60, 63, 68, 71, 74, 84, 84, 91, 93, 94, 96, 97, "…", 1085, 1094, 1113, 1114, 1137], "ζ = 1/4*": [32, 33, 41, 49, 52, 63, 65, 68, 72, 72, 73, 79, 82, 84, 86, 93, "…", 1077, 1113, 1119, 1121, 1135], "ζ = 1/2": [52, 52, 58, 58, 63, 63, 67, 67, 72, 72, 72, 72, 86, 86, 87, 87, 95, 95, 103, 103, 108, 108, 113, 113, 116, 116, 117, 117, 119, 119, "…", 1038, 1038, 1038, 1038, 1067, 1067, 1067, 1067, 1123, 1123, 1130, 1130]}}, "density_of_states": {"bin_width_cm-1": 100, "percent_of_modes": [7, 18, 16, 11, 12, 10, 4, 3, 4, 8, 6, 2]}, "mean_frequency_cm-1": 460, "mean_frequency_by_element_cm-1": {"Zn": 178, "Si": 590, "O": 511}, "debye_temperature_of_the_mean_frequency_K": 883, "widest_gap_cm-1": 56, "branch_groups": [{"branches": 176, "range_cm-1": [0, 608], "kinetic_energy_percent": {"O": 59, "Zn": 27, "Si": 14}}, {"branches": 16, "range_cm-1": [625, 783], "kinetic_energy_percent": {"Si": 53, "O": 46}}, {"branches": 48, "range_cm-1": [839, 1137], "kinetic_energy_percent": {"O": 70, "Si": 30}}], "zero_point_energy_meV_per_atom": 85.6, "vibrational_free_energy_meV_per_atom": {"50 K": 85, "100 K": 84, "200 K": 76, "298 K": 62, "600 K": -15, "1000 K": -168}, "vibrational_entropy_J_per_K_mol_atoms": {"50 K": 1.1, "100 K": 4.3, "200 K": 11.1, "298 K": 17.0, "600 K": 30.7, "1000 K": 42.4}, "isochoric_heat_capacity_J_per_K_mol_atoms": {"50 K": 2.6, "100 K": 6.8, "200 K": 13.0, "298 K": 16.8, "600 K": 21.9, "1000 K": 23.7}, "isochoric_specific_heat_at_298_K_J_per_g_K": 0.594, "mean_on_site_force_constant_N_per_m": {"Zn": 172, "Si": 733, "O": 331}, "rms_displacement_along_one_axis_at_298_K_Å": {"Zn": 0.09, "Si": 0.069, "O": 0.091}, "rms_displacement_along_one_axis_at_0_K_Å": {"Zn": 0.044, "Si": 0.041, "O": 0.057}, "rms_displacement_by_axis_at_298_K_Å": {"Zn": {"a": 0.077, "b": 0.094, "c": 0.099}, "Si": {"a": 0.065, "b": 0.067, "c": 0.075}, "O": {"a": 0.085, "b": 0.085, "c": 0.101}}}, "measured": ["Measured on ZnSiO3 (phase not stated): heat capacity 84.8 J/(mol K) (298 K).", "Measured on ZnSiO3 (monoclinic, C2/c): heat capacity 84.8 J/(mol K) (298 K).", "Measured on ZnSiO3 (phase not stated): heat capacity 84.762 J/(mol K) (298 K).", "Measured: standard entropy 90 J/(mol K), or 18 J/(K·mol of atoms) (orthorhombic)."], "structure": {"cell": {"a": 5.295, "b": 18.203, "c": 9.198}, "sites": [["Zn", "8c", 0.0857, 0.1262, 0.1415], ["Zn", "8c", 0.0889, 0.1237, 0.4852], ["Si", "8c", 0.0951, 0.7251, 0.6643], ["Si", "8c", 0.2186, 0.0272, 0.8339], ["O", "8c", 0.0663, 0.552, 0.715], ["O", "8c", 0.0974, 0.6852, 0.1662], ["O", "8c", 0.1234, 0.6882, 0.5057], ["O", "8c", 0.161, 0.1966, 0.757], ["O", "8c", 0.2114, 0.5675, 0.985], ["O", "8c", 0.2211, 0.5623, 0.3392]], "relaxed_in": "r²SCAN", "starting_structure": "a measured one from the Crystallography Open Database"}, "ground_state": {"method": "r²SCAN", "program": "dft", "energy_above_hull_meV_per_atom": 29, "magnetic_order": "none"}, "notes_on_the_results": {"notes": ["The zone's boundary is listed only where a wave doubles the cell. The softest mode there has 47% of its kinetic energy on Zn, 34% on O and 18% on Si, and moves the atoms mostly along a. O moves furthest."]}, "run_times": {"this_property": ["r²SCAN single point, 271 runs: from 38 s (80 atoms, 32 k-points) to 4.0 min (160 atoms, 16 k-points) on 16 vCPUs (Intel Xeon), summing to 9.1 h.", "r²SCAN DFPT permittivity and Born charges with their ground state (80 atoms, 12 k-points, further k-points of its own for the field's response): 69 s on 16 vCPUs (AMD EPYC).", "phonopy, phonon spectrum and thermal properties from given force constants (80 atoms): 23 s on 4 vCPUs (AMD EPYC).", "phonopy, phonon density of states from given force constants (80 atoms): 5 s on 4 vCPUs (AMD EPYC).", "phonopy, phonon dispersion from given force constants (80 atoms): 4 s on 4 vCPUs (AMD EPYC).", "Together these used 147 vCPU-hours."]}}